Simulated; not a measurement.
{"title": "ClF₃ breaking its Cl–F bond, on bare Au(111)", "sort": "an etchant's dissociation", "process": "chemical etching, by neutral molecules or atoms in a vacuum, with no ions, light or solvent", "equation": "the surface + ClF₃(g) → ClF₂ (on 2 Au) + F (on 2 Au)", "notation": "A star marks an atom that is bound to the rest of the solid, a dot a dangling bond, and (g) one molecule or atom in the gas.", "surface": "bare Au(111).", "molecules": ["ClF₃, chlorine trifluoride"], "series": [{"series": "A molecule breaks one of its bonds on a bare surface (the surface: bare Au(111))", "what_changes": "the etchant", "here": "ClF₃"}, {"series": "A molecule breaks one of its bonds on a bare surface (the etchant: ClF₃)", "what_changes": "the surface and its site", "here": "bare Au(111)"}], "method": {"slab": "The slab was cut from the bulk crystal, with 4 atomic layers. The lowest 2 are held at the bulk's places. For this record DFT relaxed all but the 32 held atoms of the slab's 64 (Au₆₄), in a periodic cell of 11.60 by 11.60 Å at 120° (1.16 nm²) that is 25 Å high.", "dft": "Plane-wave PAW DFT, with a cutoff of 570 eV (around which the plane waves fade out), a 4×4 mesh of k-points shifted from Γ by 0.5 and 0.5 of a step, Gaussian smearing of 0.2 eV and a dipole correction. Each gas is one molecule in a box, at the same cutoff. Structures were converged on r²SCAN+rVV10's own forces, to 0.03 eV/Å unless a doubt says otherwise, by our optimiser, in which a learned potential only chooses the next point. Each energy is then a single point with a search for lower electronic states, magnetic ones included. The values in rev-vdW-DF2 and RPBE are such single points on r²SCAN+rVV10's structures, and not those methods' own minima or saddles. RPBE has no dispersion term, so can put a state that dispersion binds, as it does a large adsorbed molecule, far too high.", "search": "Paths were searched with the potential PET-MAD (PET-MAD-S 1.6, learned from r²SCAN without spin), with D3(BJ) added. From 4 choices of reacting atoms it relaxed 112 poses with the bonds half made, tried to climb from 22 of them to saddles, and drove the bonds from 10 other starts, and found 12 paths, repeats included. The choices were of these sorts: with only F drawn to Au; with F drawn to Au and Cl to Au. One of the lowest paths was then tried in DFT. A lower path, or another reaction altogether, may exist. Any barrier between the gas and the path's start wasn't searched for in DFT. Beside those counts, a second search from 40 new starts, with another learned potential, offered DFT no further path. The lowest product was sought from poses of the whole gas, and then by 608 relaxations in another learned potential, with the fragments set down at random sites or as in like cases' products. DFT relaxed 4 of the forms that those searches gave. The times that are listed leave out those searches' runs on the potentials.", "zero_point_terms": "They are harmonic, from the vibrations of 5 atoms at and around the reacting bonds, with all the others held."}, "known_errors": ["This sort of step hasn't been checked against measurements. Where 17 saddles from the same search were set against experiments, mostly for small molecules on silicon and metals, r²SCAN+rVV10's energy from the gas was off by 0.38 eV on average (70% of their mean size), and too low in 16. In a related check of 14 measured bonds of H, O, Cl and I atoms to metals, r²SCAN+rVV10 overbound by a mean 12% (28% in the four with a halogen), where RPBE erred by 5%.", "In a random 44 steps with a whole barrier, a harder search from another seed moved that by a mean 0.04 eV (3%), and lowered no highest saddle by over 0.05 eV, but in two it found only a barrier 0.3 or 0.5 eV (5 or 48%) higher. Of eight with a partial or stray path, it lowered one by 1.05 eV (75% of those barriers' mean). Of 11 with no barrier, it gave a saddle in one. ", "Energies are electronic ones, extrapolated to no smearing, with no zero-point, thermal or entropy terms and no spin–orbit coupling. They hold for this slab and coverage, and the slab's size wasn't varied for this case."], "doubts": ["The slab lacks the real face's herringbone reconstruction.", "Some of these results are doubtful; see the notes after them."], "reacting_bonds": {"mechanism_searched": "One Cl–F bond parts. The halves were drawn towards open atoms of the surface, but are free to end anywhere, or to part further.", "site_and_mechanism": "with only F drawn to Au", "bonds_to_break": ["F67–Cl65"], "pairs_that_the_search_drew_together": ["Au49–F67"]}, "outcome": "No barrier was found along this path. DFT followed it downhill to the reacted state. It starts 0.22 eV below the reactants apart, with the gas's nearest atom 3.6 Å from one of the surface's. The gas can also stay whole, as the adsorbed complex, and the barrier from that is unknown. The lowest product found with no other bond of the gas parted is ClF₂ (on 1 Au) + F (on 3 Au).", "values": [{"quantity": "barrier from the path's start to its end", "definition": "No saddle was found, in r²SCAN+rVV10. The other methods didn't test that.", "eV": {"r²SCAN+rVV10": 0.0}}, {"quantity": "reaction energy", "definition": "The energy of the path's end less that of the reactants apart. It's negative where the step releases energy. The product is the minimum in which this path ends, and may not be the lowest.", "eV": {"r²SCAN+rVV10": -3.1, "rev-vdW-DF2": -2.53, "RPBE": -1.57}, "agreement": "The slab's 2 methods with dispersion agree on the sign, and span 0.57 eV, or 18% of r²SCAN+rVV10's value. RPBE, without dispersion, has the same sign as r²SCAN+rVV10.", "zero_point_term_to_add_eV": {"r²SCAN+rVV10": -0.04}}, {"quantity": "reaction energy to the lowest product found", "definition": "The energy of the same bond's splitting, to the lowest product of a separate search over sites and conformers, which a learned potential proposed and DFT relaxed. No path to that product was calculated. This case's series take this value. In it Cl65 is bonded to F68, F66 and Au61; F67 is bonded to Au50, Au49 and Au54.", "eV": {"r²SCAN+rVV10": -3.22, "rev-vdW-DF2": -2.6, "RPBE": -1.57}, "agreement": "The slab's 2 methods with dispersion agree on the sign, and span 0.62 eV, or 19% of r²SCAN+rVV10's value. RPBE, without dispersion, has the same sign as r²SCAN+rVV10."}], "states": {"about": "All of these are r²SCAN+rVV10's, unless a key names another method. An atom's number is its place in the cell, and a bonded neighbour is any atom within about 1.3 times the sum of the covalent radii, which at a saddle can be a mere contact. Energies count from the surface before the step, with any arriving gas far away. Atoms' moments are Hirshfeld's. Where a molecule has no bound empty level, its LUMO is a state of its box. A d band's centre is taken from 10 eV below the Fermi level to 5 eV above. The dipole is the whole cell's, and is positive where its positive end is on top.", "in_order": [{"state": "the surface before the step", "is": "a minimum", "bonded_neighbours_Å": {"Au49": "9 Au at 2.90 to 2.92"}, "bader_charges_e": {"Au49": -0.03}, "work_function_eV": 5.26, "d_band_centres_from_the_fermi_level_eV": {"Au49": -3.68}, "dipole_e_Å": -0.01}, {"state": "the arriving gas", "is": "a molecule of ClF₃", "lengths_Å": {"F67–Cl65": 1.61}, "bonded_neighbours_Å": {"Cl65": "F67 1.61, F66 1.71, F68 1.71", "F67": "Cl65 1.61"}, "bader_charges_e": {"Cl65": 1.31, "F67": -0.37}, "homo_lumo_gap_eV": {"r²SCAN+rVV10": 3.45}}, {"state": "the adsorbed complex", "is": "a minimum off the path, the lowest that was found with the gas whole, which may lie at another site", "energy_eV": -0.91, "lengths_Å": {"F67–Cl65": 1.89, "Cl65–Au59": 2.51, "F68–Au63": 2.25}, "bonded_neighbours_Å": {"Au59": "Cl65 2.51, 9 Au at 2.89 to 2.99", "Au63": "F68 2.25, 9 Au at 2.82 to 3.01", "Cl65": "F66 1.72, F67 1.89, F68 2.01, Au59 2.51", "F67": "Cl65 1.89", "F68": "Cl65 2.01, Au63 2.25"}, "bader_charges_e": {"Au59": 0.06, "Au63": 0.17, "Cl65": 0.76, "F67": -0.41, "F68": -0.57, "sum over the atoms from the gas": -0.67}, "moments_muB": {"cell": 0.55, "Au59": 0.02, "Au63": 0.01, "Cl65": 0.15, "F67": 0.28, "F68": 0.02}, "work_function_eV": 6.59, "dipole_e_Å": -0.85, "other_bonds_since_the_reactants": "Au59–Cl65 and Au63–F68 formed"}, {"state": "the path's start", "is": "no minimum, but the point from which DFT's free relaxation began, as the potential's search placed it", "energy_eV": -0.22, "lengths_Å": {"F67–Cl65": 1.64, "Au49–F67": 3.55}}, {"state": "the path's end", "is": "a minimum", "energy_eV": -3.1, "lengths_Å": {"F67–Cl65": 3.35, "Au49–F67": 2.3}, "bonded_neighbours_Å": {"Au49": "F67 2.30, 8 Au at 2.78 to 3.10", "Cl65": "F66 1.79, F68 1.95, Au64 2.51", "F67": "Au49 2.30, Au61 2.30"}, "bader_charges_e": {"Au49": 0.16, "Cl65": 0.41, "F67": -0.65, "sum over the atoms from the gas": -1.31}, "work_function_eV": 6.1, "dipole_e_Å": -0.54, "other_bonds_since_the_reactants": "Au60–F68, Au61–F67 and Au64–Cl65 formed"}]}, "structures": {"about": "Positions in Å of the reacting groups and the atoms that hold them, with the vacuum along +z. The minima and saddles are r²SCAN+rVV10's. The slab is periodic in its plane, so two bonded atoms may be printed a cell apart.", "the path's start": "Au49 -0.01 6.70 13.13; Au60 -4.36 4.19 13.11; Au61 -2.91 6.70 13.12; Au64 -1.46 4.19 13.13; Cl65 -0.37 5.45 17.32; F66 1.28 5.29 17.75; F67 0.00 6.90 16.68; F68 -2.00 5.73 16.84", "the path's end": "Au49 0.16 6.71 13.09; Au60 -4.43 4.20 13.10; Au61 -3.08 6.76 13.06; Au64 -1.44 4.19 12.99; Cl65 -1.62 4.13 15.50; F66 0.16 4.07 15.62; F67 -1.46 7.34 14.59; F68 -3.56 4.17 15.27"}, "notes_on_the_results": {"doubts": ["The single point of the adsorbed complex has a force of 0.33 eV/Å, where the run that made its structure had 0.01. That run had no spin, and the single point has moments."]}, "run_times": ["search for the step's paths with the learned potential PET-MAD and D3(BJ) (68 atoms): 845 s on 16 vCPUs (AMD EPYC).", "starts for a second search with the learned potential PET-MAD and D3(BJ) (68 atoms): 161 s on 8 vCPUs (Intel Xeon).", "searches for saddles and their ends with a learned potential, and not DFT (68 atoms): 118 s on one shared H100.", "r²SCAN+rVV10 relaxation, with the learned potential PET-MAD choosing the steps, 7 runs (64 to 68 atoms): 129 to 1,433 s each on 16 vCPUs (AMD EPYC, AMD EPYC 9755, Intel Xeon 6975P-C).", "r²SCAN+rVV10 single point, with a search for lower electronic states, 9 runs (64 to 68 atoms): 792 to 4,140 s each on 16 vCPUs (AMD EPYC, AMD EPYC 9755, Intel Xeon, Intel Xeon 6975P-C).", "r²SCAN+rVV10 relaxation of a molecule in the DFT code, with the learned potential PET-MAD choosing the steps (4 atoms): 16 s on 8 vCPUs (AMD EPYC).", "r²SCAN+rVV10 single point of a molecule in the DFT code, with a search for lower electronic states (4 atoms): 16 s on 8 vCPUs (AMD EPYC).", "r²SCAN+rVV10 search for saddles and their ends in the DFT code, with the learned potential PET-MAD choosing the steps (68 atoms): 2,282 s on 16 vCPUs (Intel Xeon 6975P-C).", "rev-vdW-DF2 single point, with a search for lower electronic states, 2 runs (64 to 68 atoms): 655 to 791 s each on 16 vCPUs (AMD EPYC 9755, Intel Xeon 6975P-C).", "RPBE single point, with a search for lower electronic states, 2 runs (64 to 68 atoms): 702 to 710 s each on 16 vCPUs (AMD EPYC 9755, Intel Xeon).", "rev-vdW-DF2 single point of a molecule in the DFT code, with a search for lower electronic states (4 atoms): 15 s on 8 vCPUs (AMD EPYC).", "RPBE single point of a molecule in the DFT code, with a search for lower electronic states (4 atoms): 6 s on 8 vCPUs (AMD EPYC).", "rev-vdW-DF2 single points on 2 structures in the DFT code, with a search for lower electronic states (68 atoms): 1,086 s on 32 vCPUs (AMD EPYC 9755).", "RPBE single points on 2 structures in the DFT code, with a search for lower electronic states (68 atoms): 1,038 s on 32 vCPUs (AMD EPYC 9755).", "r²SCAN+rVV10 force constants by finite differences in the DFT code, 3 runs (64 to 68 atoms): 369 to 4,455 s each on 16 vCPUs (AMD EPYC, Intel Xeon).", "r²SCAN+rVV10 force constants by finite differences in the DFT code (4 atoms): 137 s on 8 vCPUs (Intel Xeon)."]}